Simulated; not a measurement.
{"formula": "C7H9FN2O2", "space_group": "P-1", "property": "refractive index and optical absorption", "method": {"name": "r²SCAN+rVV10 by independent particles, moved to HSE06's gap, without excitons, local fields, phonons or spin–orbit coupling", "program": "dft", "known_error": "In our tests on three crystals of molecules or rare-gas atoms the refractive index was 6 to 9% too high, partly because their relaxed cells are denser than the measured ones."}, "notes": ["Local fields, which are strong in a molecule or a molecular ion, would lower the index most along its bonds, and can halve the birefringence, though they hardly changed a carbonate's.", "The onsets rest on HSE06's gap, which is too narrow in such crystals, and leave out excitons, which lower a real edge and so take back much of that error, or reverse it. In our two tests, that gap lay 0.3 and 0.4 eV above the measured edge of absorption.", "Coordinates of k are in the reciprocal axes of the conventional cell.", "The remaining notes are on the crystal's structure and ground state.", "In a crystal of molecules, the gap in r²SCAN+rVV10 was typically 35 to 45% narrower than by G₀W₀ in our tests."], "caution": "Some of these results are doubtful; see the notes after them.", "values": {"refractive_index_at_long_wavelengths": 1.68, "electronic_permittivity": 2.83, "refractive_index_at_589_nm": 1.72, "refractive_index_at_589_nm_by_polarisation": {"at 43° from a": 1.49, "at 47° from a": 1.75, "at 27° from b": 1.89}, "birefringence_at_long_wavelengths": 0.355, "birefringence_at_589_nm": 0.404, "abbe_number": 26, "onset_of_direct_absorption_at_1_per_μm_eV": 4.42, "onset_above_band_gap_eV": 0.13, "onset_of_direct_absorption_at_10_per_μm_eV": 4.45, "direct_absorption_at_589_nm_per_μm": 0, "efficiency_of_an_ideal_solar_cell_0.5_μm_thick_by_direct_absorption_percent": 0.0}, "structure": {"cell": {"a": 4.343, "b": 8.171, "c": 10.638, "alpha": 91.07, "beta": 78.63, "gamma": 83.94}, "sites": [["C", "2i", 0.0455, 0.2245, 0.1893], ["C", "2i", 0.0738, 0.0751, 0.2441], ["C", "2i", 0.1074, 0.2748, 0.955], ["C", "2i", 0.1504, 0.9674, 0.6479], ["C", "2i", 0.268, 0.2647, 0.0708], ["C", "2i", 0.3298, 0.5738, 0.3499], ["C", "2i", 0.3952, 0.6933, 0.6598], ["H", "2i", 0.0403, 0.1549, 0.9309], ["H", "2i", 0.1048, 0.6372, 0.0246], ["H", "2i", 0.1323, 0.6404, 0.4158], ["H", "2i", 0.2658, 0.3148, 0.8715], ["H", "2i", 0.3505, 0.3831, 0.0888], ["H", "2i", 0.2762, 0.5676, 0.2542], ["H", "2i", 0.4745, 0.1729, 0.0514], ["H", "2i", 0.4395, 0.1395, 0.4752], ["H", "2i", 0.4542, 0.3685, 0.6522], ["O", "2i", 0.147, 0.1028, 0.5969], ["O", "2i", 0.3621, 0.4108, 0.3989], ["N", "2i", 0.1952, 0.6565, 0.7605], ["N", "2i", 0.3834, 0.8403, 0.6034], ["F", "2i", 0.3154, 0.9587, 0.1975]], "relaxed_in": "r²SCAN+rVV10", "starting_structure": "a measured one from the Crystallography Open Database"}, "ground_state": {"method": "r²SCAN+rVV10", "program": "dft", "energy_above_hull_meV_per_atom": 249, "magnetic_order": "none"}, "notes_on_the_results": {"notes": ["Every transition is moved up by 0.88 eV, which makes the least direct gap 4.42 eV, as in HSE06. The band gap in HSE06 is 4.28 eV, and without phonons nothing is absorbed between the two.", "The transition across r²SCAN+rVV10's least direct gap, at the zone-boundary point k = (0, 0, 0.5), is allowed: its Kane energy 2|p|²/m is 1.20 eV, as a mean over polarisations.", "Some polarisation reaches 1 per μm at 4.42 eV, but from 5.47 to 5.78 eV none does, and only at 5.87 eV do they all. The first polarisation lies at 28° from b and the last at 42° from b, 70° apart. In between, the strongest absorption falls back to 0.34 per μm, at 5.76 eV.", "Up to 11 eV, the mean ε₂, smoothed by 0.1 eV, has peaks of 3.1 at 5.0 eV, 2.7 at 6.1 eV and 2.5 at 7.7 eV.", "A weaker band lies below the main absorption, and the onset at 1 per μm may be either's.", "The remaining notes are on the crystal's structure and ground state.", "Its volume ends 10% smaller than in the measured structure from which it began. The calculation leaves out thermal and zero-point expansion."]}, "run_times": {"this_property": ["HSE06 single point with band energies (42 atoms, 20 k-points, bands at 6 k-points): 34 s on 16 vCPUs (Intel Xeon).", "r²SCAN+rVV10 single point with independent-particle optics (42 atoms, 56 k-points, 161 bands, k·p interpolation between the k-points): 46 s on 16 vCPUs (Intel Xeon).", "r²SCAN+rVV10 single point with independent-particle optics (42 atoms, 56 k-points, 1 k-point for the optics, 62 empty bands): 32 s on 16 vCPUs (Intel Xeon).", "Together these used 30 vCPU-minutes."]}}